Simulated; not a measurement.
{"formula": "FeTaO4", "space_group": "Cmmm", "property": "electric field gradients and quadrupole couplings", "method": {"name": "r²SCAN+U (U = 2.5 eV on Fe)", "program": "dft", "known_error": "In our tests on 74 crystals, none a known magnet or with a U, 83 quadrupole couplings lay typically 10% from the measured ones, but small ones can be far off, and in four salts with nearly degenerate d orbitals Fe's Mössbauer splittings were mostly 1.6 to 3 times too large."}, "notes": ["The gradients are for atoms at rest. Vzz is the tensor's principal value of largest size. A coupling is the size of eQVzz/h, for the isotope's tabulated quadrupole moment Q (Stone, IAEA, INDC(NDS)-0833, 2021). A site's number counts its element's sites in the structure's order.", "Spin–orbit coupling is left out, which can move the gradients at and beside Ta. In our tests it moved some heavy elements' by next to nothing, and Bi's in Bi₂Se₃ by over half.", "The gradients are those of the magnetic state, whose order, uneven filling of the orbitals or slight distortion can give a site a gradient or an asymmetry that the structure's symmetry forbids. Where it makes a site's atoms differ, the largest is given. An NQR line leaves out the hyperfine field of that order, which would split it.", "The remaining notes are on the crystal's structure and ground state.", "In our tests on oxides, the gap in r²SCAN with a U missed measured ones by 0.5 eV on average, and was about as often too wide as too narrow.", "r²SCAN+U can choose the wrong magnetic order, or give one to a crystal that really has none."], "caution": "Some of these results are doubtful; see the notes after them.", "values": {"sites": {"Fe": {"Vzz_1e21_V_per_m2": 4.2, "asymmetry": 0.81}, "Ta": {"Vzz_1e21_V_per_m2": 22.9, "asymmetry": 0.75, "isotope": "181Ta", "quadrupole_coupling_size_MHz": 1755, "highest_NQR_line_MHz": 354}, "O1": {"Vzz_1e21_V_per_m2": -3.29, "asymmetry": 0.32, "Vzz_axis": "along b", "isotope": "17O", "quadrupole_coupling_size_MHz": 2.04, "highest_NQR_line_MHz": 0.6}, "O2": {"Vzz_1e21_V_per_m2": -4.25, "asymmetry": 0.8, "Vzz_axis": "along a", "isotope": "17O", "quadrupole_coupling_size_MHz": 2.63, "highest_NQR_line_MHz": 0.719}}}, "structure": {"cell": {"a": 6.538, "b": 6.711, "c": 3.057}, "sites": [["Fe", "2a", 0, 0, 0], ["Ta", "2c", 0.5, 0, 0.5], ["O", "4h", 0.1996, 0, 0.5], ["O", "4i", 0, 0.3081, 0]], "relaxed_in": "r²SCAN+U (U = 2.5 eV on Fe)", "starting_structure": "a calculated one from the Alexandria database"}, "ground_state": {"method": "r²SCAN+U", "program": "dft", "energy_above_hull_meV_per_atom": 33, "magnetic_order": "antiferromagnetic"}, "notes_on_the_results": {"notes": ["By Löwdin's projections, O1's p orbital along the axis of Vzz holds 1.74 electrons, and the two across it 1.68 each on average; O2's p orbital along the axis of Vzz holds 1.73 electrons, and the two across it 1.64 each on average. These counts move charge from anions to cations, so they compare only between sites with like neighbours, and to about 0.03 electron. In our tests an imbalance of under 0.2 electron followed the gradient poorly.", "Where the asymmetry is near 1, Vzz's sign and axis say little.", "The remaining notes are on the crystal's structure and ground state.", "The crystal lies 33 meV per atom above another structure of this formula, one from the Materials Project in space group P2/c."]}, "run_times": {"this_property": ["r²SCAN+U single point with electric field gradients (12 atoms, 288 k-points, spin-polarised): 8 s on 16 vCPUs (AMD EPYC).", "r²SCAN+U single point (12 atoms, 288 k-points, spin-polarised): 9 s on 16 vCPUs (AMD EPYC).", "Together these used 4.5 vCPU-minutes."]}}